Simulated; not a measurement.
{"formula": "CaMnTi(PO4)3", "space_group": "Cc", "property": "electronic permittivity and Born charges", "method": {"name": "HSE06 perturbation theory, with the ions held, on the structure from r²SCAN+U (U = 1.7 eV on Mn and 1.4 eV on Ti), in its magnetic order", "program": "dft", "known_error": "In our tests of HSE06 on 15 magnetic insulators, beside four in which it gave no value or didn't finish, the electronic permittivity was typically 6% from the measured one, and no crystal's mean error was much over 10%, except in two compounds of Eu, whose values were 20 and 51% too high."}, "notes": ["The indices and the reflectance, at normal incidence, hold well below the gap and above the vibrations, and the polarisability is by Clausius and Mossotti's relation. A single permittivity is a mean over directions, and the single index and the reflectance follow from the mean electronic permittivity. The principal indices are listed lowest first, and the birefringence is their spread.", "Tensors have x along a and y in the plane of a and b, and a Born tensor is that of the atom at its site's listed position, with a row for each direction of the field. An element's sites are numbered in the structure's order.", "The structure's stability wasn't tested in HSE06.", "The remaining notes are on the crystal's structure and ground state.", "In our tests on oxides, the gap in r²SCAN with a U missed measured ones by 0.5 eV on average, and was about as often too wide as too narrow.", "r²SCAN+U can choose the wrong magnetic order, or give one to a crystal that really has none.", "With a U, an order of the d orbitals can distort a crystal far more than it really does."], "caution": "Some of these results are doubtful; see the notes after them.", "values": {"electronic_permittivity": 3.19, "refractive_index": 1.78, "principal_refractive_indices": [1.768, 1.784, 1.803], "birefringence": 0.035, "reflectance_below_the_gap": 0.079, "electronic_polarisability_Å3_per_formula_unit": 23.2, "electronic_permittivity_tensor": [[3.21, 0, -0.03], [0, 3.13, 0], [-0.03, 0, 3.22]], "born_charges_e": [{"site": "Ca", "mean": 2.56, "tensor": [[2.22, 0.13, -0.02], [-0.08, 2.31, 0.11], [0, -0.07, 3.16]]}, {"site": "Mn", "mean": 3.71, "tensor": [[3.86, 0.01, -0.14], [-0.2, 3.47, 0.3], [-0.24, 0.27, 3.79]]}, {"site": "Ti", "mean": 5.68, "tensor": [[5.65, 0, 0.08], [0.13, 5.65, 0.16], [0.04, -0.09, 5.73]]}, {"site": "P1", "mean": 4.34, "tensor": [[4.85, -0.13, 0.2], [-0.26, 3.98, -0.04], [0.7, 0.26, 4.2]]}, {"site": "P2", "mean": 4.29, "tensor": [[4.45, -0.05, 0.09], [-0.04, 4.74, -0.75], [-1.02, -0.39, 3.68]]}, {"site": "P3", "mean": 4.33, "tensor": [[4.56, 0.3, -0.47], [0.37, 4.49, -0.13], [0.15, -0.89, 3.94]]}, {"site": "O1", "mean": -2.25, "tensor": [[-3.4, -0.98, -0.64], [-0.7, -1.39, -0.19], [-0.83, -0.34, -1.96]]}, {"site": "O2", "mean": -1.92, "tensor": [[-1.22, -0.41, 0], [-0.22, -2.98, 0.06], [-0.06, 0.33, -1.56]]}, {"site": "O3", "mean": -1.93, "tensor": [[-2.14, 0.56, 1.16], [0.7, -1.34, -0.68], [1.02, -0.59, -2.31]]}, {"site": "O4", "mean": -2.08, "tensor": [[-2.64, 1.11, 0.43], [1.3, -1.95, -0.21], [0.83, -0.37, -1.64]]}, {"site": "O5", "mean": -1.77, "tensor": [[-1.21, -0.08, -0.08], [-0.02, -2.08, 0.75], [0.02, 0.8, -2.04]]}, {"site": "O6", "mean": -2.22, "tensor": [[-2.65, 0.88, -1.56], [0.72, -1.41, 0.71], [-1.48, 0.81, -2.61]]}, {"site": "O7", "mean": -1.85, "tensor": [[-1.9, -0.61, -0.91], [-0.64, -1.5, -0.61], [-0.89, -0.46, -2.15]]}, {"site": "O8", "mean": -2.21, "tensor": [[-1.05, 0.03, -0.02], [0, -3.27, -1.89], [0.09, -1.51, -2.3]]}, {"site": "O9", "mean": -2.22, "tensor": [[-2.69, -1.18, 0.49], [-1.24, -2.05, 0.45], [0.84, 0.58, -1.92]]}, {"site": "O10", "mean": -2.2, "tensor": [[-2.52, -0.9, 1.49], [-1.01, -1.64, 0.92], [1.31, 0.86, -2.45]]}, {"site": "O11", "mean": -2.25, "tensor": [[-1.17, 0.45, 0.16], [0.31, -3.66, -0.67], [0.07, -1.02, -1.93]]}, {"site": "O12", "mean": -2.0, "tensor": [[-3.0, 0.86, -0.26], [0.61, -1.38, 0.02], [-0.54, 0.33, -1.63]]}]}, "structure": {"cell": {"a": 14.721, "b": 8.629, "c": 8.736, "beta": 123.98}, "sites": [["Ca", "4a", 0, 0.2443, 0], ["Mn", "4a", 0.1394, 0.2443, 0.4341], ["Ti", "4a", 0.3457, 0.2515, 0.0526], ["P", "4a", 0.0957, 0.3924, 0.7338], ["P", "4a", 0.2445, 0.0448, 0.2479], ["P", "4a", 0.3866, 0.3956, 0.7403], ["O", "4a", 0.0032, 0.3118, 0.7381], ["O", "4a", 0.083, 0.4335, 0.2304], ["O", "4a", 0.0902, 0.3471, 0.5607], ["O", "4a", 0.1673, 0.1537, 0.2646], ["O", "4a", 0.1719, 0.0385, 0.5678], ["O", "4a", 0.2027, 0.3343, 0.9118], ["O", "4a", 0.2834, 0.3355, 0.5692], ["O", "4a", 0.3079, 0.064, 0.917], ["O", "4a", 0.3319, 0.145, 0.2486], ["O", "4a", 0.3928, 0.3554, 0.9187], ["O", "4a", 0.393, 0.4255, 0.2392], ["O", "4a", 0.4836, 0.3268, 0.7438]], "relaxed_in": "r²SCAN+U (U = 1.7 eV on Mn and 1.4 eV on Ti)", "starting_structure": "a calculated one from the Materials Project"}, "ground_state": {"method": "r²SCAN+U", "program": "dft", "energy_above_hull_meV_per_atom": 15, "magnetic_order": "ferromagnetic"}, "notes_on_the_results": {"notes": ["Where the gap without exact exchange is narrow or closed, as it is here, HSE06's electronic permittivity can be far off.", "The remaining notes are on the crystal's structure and ground state.", "The crystal's relaxation began in space group R3c with 36 atoms in the primitive cell, and didn't keep that symmetry.", "The gap depends on the magnetic order: on the k-points of the final runs in r²SCAN+U, an order with opposed spins at +3.6 meV per Mn has a gap about 0.4 eV wider than the given order's."]}, "run_times": {"this_property": ["HSE06 single point (36 atoms, 24 k-points, spin-polarised): 8.9 min on 16 vCPUs (AMD EPYC).", "HSE06 DFPT permittivity and Born charges with their ground state (36 atoms, 24 k-points, further k-points of its own for the field's response, spin-polarised): 19 min on 32 vCPUs (Intel Xeon).", "Together these used 12 vCPU-hours."]}}